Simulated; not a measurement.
{"formula": "GdInF6", "space_group": "Fm-3m", "property": "electric field gradients and quadrupole couplings", "method": {"name": "r²SCAN", "program": "dft", "known_error": "In our tests on 74 crystals, none a known magnet or with a U, 83 quadrupole couplings lay typically 10% from the measured ones, but small ones can be far off, and in four salts with nearly degenerate d orbitals Fe's Mössbauer splittings were mostly 1.6 to 3 times too large."}, "notes": ["The gradients are for atoms at rest. Vzz is the tensor's principal value of largest size.", "Spin–orbit coupling is left out, which can move the gradients at and beside Gd and In. In our tests it moved some heavy elements' by next to nothing, and Bi's in Bi₂Se₃ by over half.", "The gradients are those of the magnetic state, whose order, uneven filling of the orbitals or slight distortion can give a site a gradient or an asymmetry that the structure's symmetry forbids. Where it makes a site's atoms differ, the largest is given.", "The remaining notes are on the crystal's structure and ground state.", "The gap of a halide in r²SCAN is typically 25 to 35% too narrow, by our tests.", "r²SCAN can choose the wrong magnetic order, or give one to a crystal that really has none."], "caution": "The crystal's structure or ground state is in some doubt; see the notes after the results.", "structure": {"cell": {"a": 8.583}, "sites": [["Gd", "4a", 0, 0, 0], ["In", "4b", 0.5, 0.5, 0.5], ["F", "24e", 0.2584, 0, 0]], "relaxed_in": "r²SCAN", "starting_structure": "a calculated one from the Alexandria database"}, "values": {"sites": {"Gd": {"Vzz_1e21_V_per_m2": 0.0}, "In": {"Vzz_1e21_V_per_m2": 0.0}, "F": {"Vzz_1e21_V_per_m2": 8.84, "asymmetry": 0.0, "Vzz_axis": "along ⟨100⟩ (along its bonds to Gd and In)"}}}, "ground_state": {"method": "r²SCAN", "program": "dft", "energy_above_hull_meV_per_atom": 71, "magnetic_order": "ferromagnetic", "kind_of_order_is_decided_in_this_method": false}, "notes_on_the_results": {"notes": ["Among the atoms of F, Vzz lies along 3 different directions.", "By Löwdin's projections, F's p orbital along the axis of Vzz holds 1.79 electrons, and the two across it 1.92 each on average. These counts move charge from anions to cations, so they compare only between sites with like neighbours, and to about 0.03 electron. In our tests an imbalance of under 0.2 electron followed the gradient poorly.", "The remaining notes are on the crystal's structure and ground state.", "The magnetic order is undecided, since the lowest states are too close to rank with confidence.", "The gap depends on the order: in r²SCAN and on the same k-points, another state, with opposed spins and no net moment, has a gap that is 0.06 eV wider."]}, "run_times": {"this_property": ["r²SCAN single point with electric field gradients (8 atoms, 6×6×6 k-mesh, spin-polarised): 14 s on 4 vCPUs (Intel Xeon).", "r²SCAN single point (8 atoms, 6×6×6 k-mesh, spin-polarised): 9 s on 4 vCPUs (AMD EPYC).", "Together these used 92 vCPU-seconds."]}}